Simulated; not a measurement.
{"series": "Films of RhSi (B20) with diffuse faces", "what_changes": "the face and the current's direction", "about": "These values are gathered from the members' own records, and the series may have further members that aren't given here. A pair of members is compared in the methods that have both. The methods disagree on it if two put it in opposite orders, each by more than any stated margin, and it's otherwise too close to tell if one is within that margin. Signs are counted likewise. A percentage is null where the mean size is within the margin. Agreement between methods doesn't show that they're right.", "quantities": [{"quantity": "the resistivity at 10 nm and 295 K, in µΩ cm", "methods_and_checks": ["Plane-wave PAW DFT, on perfect crystals, each at its functional's own 0 K lattice. Each film or square line is a flawless single crystal at 295 K, with the bulk's bands, and with walls that are assumed to scatter every electron diffusely. Grain boundaries, liners, surface states and confinement are left out, so the narrowest widths only show that model's limit. It's solved in the relaxation-time approximation, in which each state takes the transport time of the nearest patch of the Fermi surface in the bulk's full Boltzmann solution for scattering by phonons. A mean is over 192 evenly spread orientations, as for long grains in series. This model passed its lab check on elemental metals' films. With diffuse faces the main method differed from 16 measured rises in resistivity of thin single-crystal films, of 6 elemental metals and nearly all from one laboratory, by 39% on average (12 too low), where our limit for passing is 50%, and gave about half of the one magnet's. It differed from 12 less certain values by a factor of 1.5 on average. An earlier study of this model missed a stricter limit on more films. Lines are unchecked. No compound has a firm check. The indices count a conventional cell whose a, b and c are 4.68, 4.68 and 4.68 Å. Crystals of this chiral structure can have topological surface states that conduct, which this model lacks, so its narrow films and lines may be far too resistive."], "members": [{"member": "(001), with the current along [100]", "r²SCAN": 111.0, "PBEsol": 109.0, "RPBE": 116.0, "r²SCAN with spin–orbit coupling": 111.0}, {"member": "(001), with the current at right angles to [100]", "r²SCAN": 111.0, "PBEsol": 109.0, "RPBE": 116.0, "r²SCAN with spin–orbit coupling": 111.0}, {"member": "(110), with the current along [001]", "r²SCAN": 105.0, "PBEsol": 104.0, "RPBE": 111.0, "r²SCAN with spin–orbit coupling": 106.0}, {"member": "(110), with the current at right angles to [001]", "r²SCAN": 99.8, "PBEsol": 98.6, "RPBE": 104.0, "r²SCAN with spin–orbit coupling": 101.0}, {"member": "(111), with the current along [10-1]", "r²SCAN": 107.0, "PBEsol": 106.0, "RPBE": 111.0, "r²SCAN with spin–orbit coupling": 109.0}, {"member": "(111), with the current at right angles to [10-1]", "r²SCAN": 107.0, "PBEsol": 106.0, "RPBE": 111.0, "r²SCAN with spin–orbit coupling": 109.0}], "agreement": {"margin": 1.0, "all methods": {"on_each_member's_sign": {"agree": 6, "disagree": 0}, "on_each_pair's_order": {"agree": 11, "disagree": 0, "too_close_to_tell": 4}}, "PBEsol against r²SCAN": {"on_each_member's_sign": {"agree": 6, "disagree": 0}, "on_each_pair's_order": {"agree": 13, "disagree": 0, "too_close_to_tell": 2}, "mean_difference": -1.37, "mean_absolute_difference_as_percent_of_the_mean_size": 1.3, "mean_absolute_difference_in_changes_between_members_as_percent_of_their_mean_size": 11.1}, "RPBE against r²SCAN": {"on_each_member's_sign": {"agree": 6, "disagree": 0}, "on_each_pair's_order": {"agree": 11, "disagree": 0, "too_close_to_tell": 4}, "mean_difference": 4.7, "mean_absolute_difference_as_percent_of_the_mean_size": 4.4, "mean_absolute_difference_in_changes_between_members_as_percent_of_their_mean_size": 18.6}, "r²SCAN with spin–orbit coupling against r²SCAN": {"on_each_member's_sign": {"agree": 6, "disagree": 0}, "on_each_pair's_order": {"agree": 13, "disagree": 0, "too_close_to_tell": 2}, "mean_difference": 1.03, "mean_absolute_difference_as_percent_of_the_mean_size": 1.0, "mean_absolute_difference_in_changes_between_members_as_percent_of_their_mean_size": 21.9}}}]}